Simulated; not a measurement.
{"formula": "TiCoIrAl", "space_group": "F-43m", "property": "orbital make-up of the electronic states", "method": {"name": "r²SCAN, with Löwdin's projections of the states", "program": "our DFT code", "known_error": "In our tests on 61 crystals, our DFT code and VASP agreed within 0.05 eV on a centre and 1 point on a share nine times in ten, but another choice of orbitals often changes a share by 10 to 60% of itself, and typically moves a centre by 0.1 eV, or by 0.3 for an early metal's d and 0.7 for a metal's p."}, "notes": ["Our DFT code projects the states on free atoms' orbitals, made orthogonal by Löwdin's method, and our own script averages over energy, so counts and shares are approximate.", "A shell's centre is the mean energy of the middle 80% of its filled states, over all its element's atoms, and its marks are the means around their 10% and 90% points. Its count includes its share of the bonds, so a formally empty shell has one too.", "Energies are from the Fermi level, and states are counted down to −12 eV, or −17 for Ti 3d and Al 3p. A shell may have gaps between its marks, so its centre is a mean and needn't be a level. Weight in a distant band can pull a mark far out, and the centre too.", "Densities of states are of both spins, and are converged to about 5%, except beside narrow peaks and in dips. Those at the Fermi level are averaged over about 0.1 eV, so beside a steep edge they take in its tail.", "The rest of the states lies in shells that aren't named, such as most elements' outer s, or in no orbital, as between the atoms. Most metals' empty p shells aren't projected on, so their neighbours' counts and shares take in part of that weight.", "These states are calculated without spin–orbit coupling, which would split Ir 5d.", "The remaining notes are on the crystal's structure and ground state.", "r²SCAN can give a metal moments that are too large, or that the real one lacks, and can choose the wrong order."], "values": {"filled_shells": {"Ti 3d": {"electrons_per_atom": 2.9, "centre_eV": -2.84, "lower_mark_eV": -5.6, "upper_mark_eV": -0.9}, "Co 3d": {"electrons_per_atom": 7.8, "centre_eV": -2.31, "lower_mark_eV": -4.2, "upper_mark_eV": -1.2}, "Ir 5d": {"electrons_per_atom": 8.1, "centre_eV": -3.71, "lower_mark_eV": -5.4, "upper_mark_eV": -1.8}, "Al 3p": {"electrons_per_atom": 2.5, "centre_eV": -3.95, "lower_mark_eV": -6.6, "upper_mark_eV": -1.1}}, "states_at_the_fermi_level_per_eV_per_atom": 0.28, "mean_states_per_eV_per_atom_in_ranges_from_the_fermi_level": {"−1.5 to 0 eV": 0.62, "−0.3 to 0 eV": 0.24, "0 to 0.3 eV": 0.34, "0 to 1.5 eV": 0.6}, "shares_at_the_fermi_level_percent": {"Ti 3d": 34, "Co 3d": 23, "Ir 5d": 17, "Al 3p": 16, "the rest": 10}, "states_at_the_fermi_level_per_eV_per_atom_of_its_element": {"Ti 3d": 0.38, "Co 3d": 0.26, "Ir 5d": 0.19, "Al 3p": 0.18}}, "structure": {"cell": {"a": 5.992}, "sites": [["Ti", "4a", 0, 0, 0], ["Co", "4c", 0.25, 0.25, 0.25], ["Ir", "4d", 0.75, 0.75, 0.75], ["Al", "4b", 0.5, 0.5, 0.5]], "relaxed_in": "r²SCAN", "starting_structure": "a calculated one from the Open Quantum Materials Database"}, "ground_state": {"method": "r²SCAN", "program": "our DFT code", "energy_above_hull_meV_per_atom": 0, "magnetic_order": "antiferromagnetic"}, "notes_on_the_results": {"notes": ["Within 1.5 eV of the Fermi level the density of states, per eV and atom and averaged over about 0.1 eV, is highest (1.80) at +1.35 eV. Within 1.5 eV of the Fermi level it is lowest (0.072) at +0.85 eV."]}, "run_times": {"this_property": ["Our DFT code, r²SCAN single point with density of states (8 atoms, 486 k-points, 2,816-point k-mesh for the density of states, spin-polarised): 42 s on 16 vCPUs (AMD EPYC)."]}}